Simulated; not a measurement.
{"formula": "PtSO4", "space_group": "Cc", "property": "band gap", "method": {"name": "HSE06, without phonons or spin–orbit coupling, but for the values that name the coupling", "program": "dft", "known_error": "We have no test on such crystals, and in our tests on nine compounds of Pd, Pt or Ir without moments, none an oxide, fluoride or chloride, HSE06 missed the measured gap by 0.3 eV on average, either way."}, "notes": ["If this gap lies between the filled and the empty d levels of Pt, excitations within that shell can absorb light far below it.", "The change that spin–orbit coupling makes to the gap is from HSE06 made self-consistent with it.", "Coordinates of k are in the reciprocal axes of the conventional cell."], "caution": "The crystal's structure or ground state is in some doubt; see the notes after the results.", "structure": {"cell": {"a": 8.634, "b": 8.635, "c": 9.067, "beta": 103.35}, "sites": [["Pt", "4a", 0, 0.0577, 0], ["Pt", "4a", 0.0404, 0.4396, 0.6744], ["S", "4a", 0.2702, 0.1902, 0.5872], ["S", "4a", 0.2702, 0.3099, 0.0872], ["O", "4a", 0.119, 0.2548, 0.9877], ["O", "4a", 0.1663, 0.2422, 0.6871], ["O", "4a", 0.1924, 0.0658, 0.4821], ["O", "4a", 0.2409, 0.4381, 0.1863], ["O", "4a", 0.3008, 0.3175, 0.4879], ["O", "4a", 0.3495, 0.1861, 0.1915], ["O", "4a", 0.3702, 0.362, 0.9834], ["O", "4a", 0.4191, 0.1351, 0.6914]], "relaxed_in": "r²SCAN+rVV10", "starting_structure": "a calculated one from the Open Quantum Materials Database"}, "values": {"band_gap_eV": 3.61, "gap_type": "indirect", "valence_top_at": "zone-boundary point k = (0, 1, 0)", "conduction_bottom_at": "Γ", "least_direct_gap_eV": 3.73, "least_direct_gap_at": "Γ", "band_gap_with_spin_orbit_eV": 3.44, "least_direct_gap_with_spin_orbit_eV": 3.55}, "ground_state": {"method": "r²SCAN+rVV10", "program": "dft", "energy_above_hull_meV_per_atom": 45, "band_gap_eV": 2.15, "band_gap_with_spin_orbit_eV": 1.92, "magnetic_order": "none"}, "notes_on_the_results": {"notes": ["The remaining notes are on the crystal's structure and ground state.", "The crystal lies 45 meV per atom above another structure of this formula, one from OQMD in space group P4_2/m."]}, "run_times": {"this_property": ["HSE06 single point with band energies, 2 runs (24 atoms): 35 s (12 k-points, bands at 2 k-points) and 67 s (45 k-points, bands at 6 k-points) on 16 vCPUs (Intel Xeon).", "HSE06+SOC single point with band energies (24 atoms, 12 k-points, bands at 2 k-points): 2.6 min on 32 vCPUs (Intel Xeon).", "Together these used 1.9 vCPU-hours."]}}